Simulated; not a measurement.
{"step": "MoOF4* → MoOF3* + F*", "covered_by": "H*, 12 in the cell, or 10.7 a nm²", "face": "Mo(110)", "about": "Part of a network of reactions for the thermal atomic layer deposition of Mo on itself. The slab was cut from the crystal at rev-vdW-DF2's lattice (a = 3.149 Å), and is 6.7 Å thick, with its lowest 50% of atoms held. In rev-vdW-DF2's tests of this slab with Cl, CO and an adatom, a finer k-mesh than the energies' moved an energy of adsorption by up to 0.03 eV (1.5%), a wider cell (where the site was the same) by 0.02 eV (0.8%), and more held layers by 0.02 eV (0.9%), where the percentages are of those energies' mean size. ", "method": "Plane-wave PAW DFT in our DFT code. rev-vdW-DF2 made the structures and vibrations, from starts that learned potentials proposed, and r²SCAN+rVV10, optB88-vdW and RPBE are single points on those structures. optB88-vdW is close kin to rev-vdW-DF2, so their agreement shows little. RPBE has no dispersion, so it binds large fragments too weakly, to the slab and to each other. A star marks what is adsorbed. Energies are electronic, with no zero-point energy unless they say so. PET-MAD ran with D3 dispersion. The slab is Mo64, with its lowest 32 atoms held, in a cell of 1.12 nm² by 25 Å, with a dipole correction. Its k-mesh is 2×2 shifted for structures and 3×3 for energies, which are extrapolated from a Gaussian smearing of 0.2 eV. Each energy had a search for lower electronic states. rev-vdW-DF2's also tested for a magnet, and the other methods have spin only where it found one. In a bond or a structure the slab's atoms are marked (s) and the layer's (l), and z is from the slab's highest atom under the layer alone. Atoms count as bonded within 1.22 times the sum of their covalent radii plus 0.1 Å, and hollows of different stacking aren't told apart. Wavenumbers are with the slab held still, so by the reduced mass the stretch of a bond to one of its atoms is too low, by up to about half where that atom is much the lighter. The layer is held still too, so the stretch of a heavy atom's bond to one of its light atoms can be several times too low. The layer's copies are spectators, and whatever the equation names is added to them. Every structure has that same count, which stay whole on the slab but are arranged anew, and its energy is taken against the layer alone, as its own search arranged it, which needn't be the lowest way. What is added can squeeze the spectators into the rest of a small cell, which can cost more than on a wide face at this coverage. Only a metal atom that is added, bare or in a complex, may bond to spectators, and not if one of its ligands is their like. Any other bond to one counts as another species, and so as another step. Whether such a layer would form, or last at a process's temperature, isn't tested here. Each reactant and product is at its lowest found, in a cell of its own with the whole layer. But MoOF4* was sought by landing the free molecule, so a lower form may lie behind a barrier. A path may pass through such a form, and the values still count from the given one.", "the_layer_alone_in_rev-vdW-DF2": {"copies_by_their_bonds": {"H to 3 Mo": 12}}, "search": "The learned potential PET-MAD began 18 scans and 40 guesses with the bonds half made, tried tops in 64 further arrangements of the spectators, and refined the lowest. DFT tried 2 of its lowest paths, and a lower one may exist. Moves between sites, of the spectators too, are taken to be faster than the step.", "known_errors": ["Against 15 barriers of small molecules on Ru, Rh, Ir and NiAl, derived from measurements (three are those of functionals that match molecular beams, one of them RPBE), the mean absolute error was 0.41 eV (46% of the mean size) in rev-vdW-DF2, 0.50 (55%) in r²SCAN+rVV10, 0.35 (39%) in optB88-vdW and 0.16 (18%) in RPBE. On average rev-vdW-DF2 put the 7 from the gas 0.56 eV (77%) too low, the 5 splittings on the surface 0.29 eV (31%) too low and the 3 recombinations 0.28 eV (22%) too high. In rev-vdW-DF2, 29 differences between them of over 0.2 eV (0.87 on average) were 58% off, and 86% had the right sign. So rev-vdW-DF2 missed our pass mark (0.2 eV and 25%, with differences under 50% off and 85% right in sign). RPBE met it. Trends between faces are barely tested. No measured case had a halogen, a precursor or a large ligand, or was on Mo or a silicide.", "In all 26 whole reactions that were checked against tabulated enthalpies (of metal halides, carbonyls and RuO₄), all four methods put the way from the gaseous precursor to the film too far uphill, by a mean 1.6 to 1.9 eV a molecule (47% to 57% of the mean size). Their spread doesn't show this error, and how it's shared among the steps is unknown.", "That check is of clean faces. Among spectators only two values were checked, water's binding among O on Ru and CO's barrier to burning among O on Rh (with 0.44 of a layer, against the measured 0.5), and the mean absolute error was 0.18 eV (20% of the mean size) in rev-vdW-DF2, 0.33 (37%) in r²SCAN+rVV10, 0.18 (21%) in optB88-vdW and 0.27 (30%) in RPBE. These are too few for a pass.", "A lower arrangement may exist. A fragment that is no step's reactant has seldom had such a start.", "Of 161 random states and tops on covered faces, a search twice as long from another seed found one lower by over 0.1 eV for 29 (18%), by 1.12 eV at most, and only a higher one for 25. It found one for 1 of the 2 that had none.", "In 14 random cases with no spin in the narrower cells, VASP's r²SCAN+rVV10 gave the saddles' heights over their two ends within 0.008 eV of this program's on average (1.0% of their mean size), and 0.04 eV at worst."], "outcome": "The top is a saddle that was converged on DFT's forces, with a negative curvature along its mode. DFT relaxations from its two sides gave the structures before and after it. Those could stop at 0.05 eV/Å, so either may be a shelf and no true minimum. The saddle's mode hardly changes the reacting Mo–F distance, so it's mainly another motion, such as a turn, a slide or an approach to the slab.", "top_above_the_reactants_eV": {"covered": {"r²SCAN+rVV10": 0.46, "optB88-vdW": 0.38, "RPBE": 0.32}, "clean": {"rev-vdW-DF2": 0.18, "r²SCAN+rVV10": 0.09, "optB88-vdW": 0.17, "RPBE": 0.37}}, "top_above_the_free_molecule_eV": {"covered": {"r²SCAN+rVV10": -3.03, "optB88-vdW": -2.63, "RPBE": -1.02, "signs": "agree"}, "clean": {"rev-vdW-DF2": -3.43, "r²SCAN+rVV10": -4.1, "optB88-vdW": -3.53, "RPBE": -1.64}}, "rise_of_the_top_from_the_clean_face_eV": {"r²SCAN+rVV10": 1.07, "optB88-vdW": 0.9, "RPBE": 0.62, "signs": "agree"}, "entrance": "PET-MAD pressed the molecule through the layer onto the slab and lifted it off in several ways, and DFT relaxed only the highest point of the lowest one or two, with the height of its centre held and springs that keep its bonds from stretching far, which can raise it. A point whose layer then moved by over 0.8 Å is passed over, so the easiest way in may be lower. It lay 2.2 Å from the slab, and at -0.63 eV against the free molecule in rev-vdW-DF2. So no clear barrier over the gas was seen, but the potential may hide one further in.", "rates": {"about": "By transition-state theory, at kT/h over the highest in free energy of the top and the two sides, with no tunnelling, diffusion or count of equivalent paths. Where two fragments meet, a constant is per site, and is to be multiplied by both coverages. The adsorbate's atoms vibrate harmonically on a rigid slab, with imaginary modes and those under 50 cm⁻¹ raised to that, which understates the entropy of what is loosely bound. They leave out the layer's own vibrations and the entropy of its arrangements. The products apart have no energy here, so no rise to them is counted.", "°C": [200, 300, 400], "forward": {"rev-vdW-DF2_zero_point_change_to_the_top_eV": -0.03, "rev-vdW-DF2_prefactor_over_the_top_at_300_°C_per_s": "1.8e+13", "log10_rate_constant_per_s": {"rev-vdW-DF2": [9.1, 9.9, 10.4], "r²SCAN+rVV10": [8.7, 9.5, 10.1], "optB88-vdW": [9.5, 10.2, 10.7], "RPBE": [10.2, 10.7, 11.1], "range": [1.5, 1.2, 1.0], "range_without_RPBE": [0.8, 0.7, 0.6]}}, "from_the_gas": {"about": "Of an ideal gas that is trapped at every collision, and then either leaves or takes this step, on 15 sites a nm². It assumes a free way to where the path begins, which may be a ready hole in the layer, so the real chance may be orders of magnitude lower.", "collisions_per_site_and_s_at_10_Pa": [5900.0, 5400.0, 4900.0], "log10_chance_per_collision_if_the_way_in_is_free": {"rev-vdW-DF2": [0.0, 0.0, 0.0], "r²SCAN+rVV10": [0.0, 0.0, 0.0], "optB88-vdW": [0.0, 0.0, 0.0], "RPBE": [0.0, 0.0, 0.0], "range": [0.0, 0.0, 0.0], "range_without_RPBE": [0.0, 0.0, 0.0]}}}, "in_rev-vdW-DF2": {"apart": {"MoOF4*": "Mo to 4 Mo; F to 1 Mo (×2); O to 3 Mo"}, "along_the_path": {"before": {"eV_against_the_top_on_the_structures_mesh": -0.25, "parting_Mo1–F4_Å": 2.35, "bonded": "Mo to 4 Mo; F to 2 Mo; O to 3 Mo"}, "top": {"eV_against_the_top_on_the_structures_mesh": 0.0, "parting_Mo1–F4_Å": 3.25, "bonded": "Mo to 4 Mo; F to 3 Mo; O to 3 Mo"}, "after": {"eV_against_the_top_on_the_structures_mesh": -0.62, "parting_Mo1–F4_Å": 3.47, "bonded": "Mo to 3 Mo; F to 3 Mo; O to 3 Mo"}}, "at_the_top": {"bonds_to_the_slab_Å": {"Mo1–Mo(s)": [2.61, 2.81, 2.91, 3.38], "F4–Mo(s)": [2.18, 2.23, 2.51], "O6–Mo(s)": [2.06, 2.14, 2.16]}, "own_bonds_Å": {"Mo1–F2": 1.9, "Mo1–F3": 1.88, "Mo1–F5": 1.89, "Mo1–O6": 2.1}, "bader_charge_e": -1.92, "bader_charges_e": {"Mo1": 1.72, "F2": -0.63, "F3": -0.59, "F4": -0.7, "F5": -0.62, "O6": -1.1}, "work_function_eV": {"the_layer_alone": 4.84, "with_it": 5.57}, "wavenumbers_cm-1": "155i 56 80 99 110 122 136 192 224 242 265 326 377 444 505 551 614 628", "to_the_nearest_spectators_Å": ["F4–H(l) 2.36", "F2–H(l) 2.56", "F2–H(l) 2.62"], "structure_Å": "Mo1 0.00 0.00 2.24; F2 -1.79 -0.37 2.76; F3 -0.03 1.52 3.34; F4 1.71 2.65 1.46; F5 1.71 -0.46 2.90; O6 0.04 -1.89 1.34; Mo(s) -1.23 -1.06 -0.06; Mo(s) -2.05 1.49 -0.01; Mo(s) 1.53 -1.10 0.02; Mo(s) 0.59 1.37 0.09; Mo(s) 3.36 1.47 -0.02; Mo(s) 2.51 4.09 -0.04; Mo(s) -0.20 -3.62 0.06; H(l) 3.94 3.21 0.96; H(l) -2.68 -2.06 1.04; H(l) -3.54 0.59 1.07"}}, "doubts": ["Some of these results are doubtful; see the notes after them."], "notes_on_the_results": {"doubts": ["On PET-MAD 55 of 112 starts of MoOF4* on the clean face broke up, so it may split as it lands. Its state is only the lowest that stayed whole."]}, "run_times": ["a search for a fragment's layers with the learned potential PET-MAD (90 atoms): 822 s on 16 vCPUs (AMD EPYC).", "anneals by molecular dynamics, and relaxations with a learned potential, and not DFT (76 atoms): 95 s on one shared H100.", "relaxations with a learned potential, and not DFT (76 atoms): 1 s on one shared H100.", "rev-vdW-DF2 relaxation of a slab in our DFT code, 4 runs (76 atoms): 32 to 35 s each on 16 vCPUs (AMD EPYC).", "rev-vdW-DF2 single point on a slab in our DFT code, with a search for lower electronic states, 4 runs (76 to 82 atoms): 19 to 530 s each on 16 vCPUs (AMD EPYC, Intel Xeon).", "a search for a fragment's poses with the learned potential PET-MAD (70 atoms): 1,180 s on 16 vCPUs (AMD EPYC).", "a search for a step's saddles with the learned potential PET-MAD, 2 runs (70 to 82 atoms): 605 to 1,443 s each on 16 vCPUs (AMD EPYC, Intel Xeon).", "a search for a fragment's poses among spectators with the learned potential PET-MAD (82 atoms): 537 s on 16 vCPUs (Intel Xeon).", "rev-vdW-DF2 search for a saddle and its ends in our DFT code, with the learned potential PET-MAD choosing the steps, 3 runs (82 atoms): 416 to 4,819 s each on 16 vCPUs (AMD EPYC, Intel Xeon).", "r²SCAN+rVV10 single point on a slab in our DFT code, with a search for lower electronic states, 2 runs (76 to 82 atoms): 164 to 206 s each on 16 vCPUs (AMD EPYC).", "optB88-vdW single point on a slab in our DFT code, with a search for lower electronic states, 2 runs (76 to 82 atoms): 36 to 68 s each on 16 vCPUs (AMD EPYC).", "RPBE single point on a slab in our DFT code, with a search for lower electronic states, 2 runs (76 to 82 atoms): 33 to 79 s each on 16 vCPUs (AMD EPYC, Intel Xeon).", "rev-vdW-DF2 force constants of an adsorbate by finite differences in our DFT code (82 atoms): 644 s on 16 vCPUs (Intel Xeon)."]}